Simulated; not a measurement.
{"formula": "KLi2AgI4", "space_group": "I-42m", "property": "refractive index and optical absorption", "method": {"name": "r²SCAN with spin–orbit coupling, by independent particles, with the shift that would give HSE06's gap without the coupling, and without excitons, local fields or phonons", "program": "dft", "known_error": "In our tests it missed 15 measured gaps of compounds of Tl, Pb or Bi by 0.4 eV on average, mostly too low, and eight refractive indices were 4% too high."}, "notes": ["Each transition is smeared by 0.1 eV, which limits how well an onset is placed.", "The onsets rest on HSE06's gap, which is too narrow in such halides, and leave out excitons, which lower a real edge and so take back part of that error. In our tests on five, that gap lay from 1.5 eV under the measured edge of absorption to 0.3 above it.", "The remaining notes are on the crystal's structure and ground state.", "r²SCAN+rVV10 puts Cu's and Ag's filled d levels too high, so such a compound's gap is typically 1 to 2 eV too narrow, and can close.", "With spin–orbit coupling a gap in r²SCAN+rVV10 is usually too narrow, so it needn't be nearer the real one than the gap without."], "caution": "The crystal's structure or ground state is in some doubt; see the notes after the results.", "structure": {"cell": {"a": 7.733, "c": 9.074}, "sites": [["K", "2a", 0, 0, 0], ["Li", "4d", 0, 0.5, 0.25], ["Ag", "2b", 0, 0, 0.5], ["I", "8i", 0.2165, 0.2165, 0.3309]], "relaxed_in": "r²SCAN+rVV10", "starting_structure": "a calculated one from the Alexandria database"}, "values": {"refractive_index_at_long_wavelengths": 1.92, "electronic_permittivity": 3.7, "refractive_index_at_589_nm": 1.98, "refractive_index_at_589_nm_by_polarisation": {"across c": 2.01, "along c": 1.94}, "birefringence_at_long_wavelengths": 0.061, "birefringence_at_589_nm": 0.068, "abbe_number": 21, "onset_of_direct_absorption_at_1_per_μm_eV": 4.07, "onset_above_band_gap_eV": 0.02, "onset_of_direct_absorption_at_10_per_μm_eV": 4.92, "direct_absorption_at_589_nm_per_μm": 0, "efficiency_of_an_ideal_solar_cell_0.5_μm_thick_by_direct_absorption_percent": 0.0}, "ground_state": {"method": "r²SCAN+rVV10", "program": "dft", "energy_above_hull_meV_per_atom": 50, "magnetic_order": "none"}, "notes_on_the_results": {"notes": ["Every transition is moved up by 0.46 eV, which without the coupling would make the least direct gap 4.30 eV, as in HSE06. The coupling narrows r²SCAN's least direct gap by 0.25 eV, to 3.58 eV, which the shift makes 4.04 eV. The band gap is taken as 4.04 eV too, since the change in r²SCAN's would leave the one in HSE06 at 4.09 eV, above that direct gap.", "The polarisations' onsets lie close together: their spread, from where one reaches 1 per μm to where all do, is 0.02 eV.", "Up to 11 eV, the mean ε₂, smoothed by 0.1 eV, has peaks of 4.4 at 5.5 eV and 6.6 at 7.3 eV.", "Without the coupling, by the same functional and shift, absorption would reach 1 per μm at 4.30 eV, which is 0.10 eV above its band gap of 4.20 eV; the index at 589 nm would be 1.98; the Abbe number would be 22.1; a film's efficiency would be 0.0%.", "The remaining notes are on the crystal's structure and ground state.", "The crystal's relaxation moved far from the starting structure."]}, "run_times": {"this_property": ["r²SCAN single point, 2 runs (8 atoms): 12 s (45 k-points) and 16 s (144 k-points) on 4 vCPUs (Intel Xeon).", "r²SCAN single point with band energies, 2 runs (8 atoms, 45 k-points): 8 s (bands at 6 k-points) and 18 s (bands at 37 k-points) on 4 vCPUs (Intel Xeon).", "HSE06 single point with band energies (8 atoms, 3×3×3 k-mesh, bands at 4 k-points): 18 s on 16 vCPUs (Intel Xeon).", "r²SCAN+SOC single point with band energies (8 atoms, 45 k-points, with a search for the band edges over many further k-points): 17 s on 16 vCPUs (Intel Xeon).", "r²SCAN+SOC single point with independent-particle optics (8 atoms, 5×5×5 k-mesh, 20×20×20 k-mesh for the optics, 196 bands): 19 min on 16 vCPUs (Intel Xeon).", "r²SCAN single point with independent-particle optics (8 atoms, 5×5×5 k-mesh, 20×20×20 k-mesh for the optics, 98 bands): 2.8 min on 16 vCPUs (Intel Xeon).", "r²SCAN single point with independent-particle optics (8 atoms, 75 k-points, 98 bands, k·p interpolation between the k-points): 57 s on 4 vCPUs (Intel Xeon).", "Together these used 6.0 vCPU-hours."]}}